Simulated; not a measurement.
{"formula": "Hf5Ti2In5", "space_group": "C2/m", "property": "magnetic ground state among collinear orders", "method": {"name": "r²SCAN", "program": "dft", "known_error": "On metals with no moment on V to Ni or in an f shell in our tests, it told rightly whether a magnet has a net moment or is an antiferromagnet in 4 of 7, gave moments to 7 of 18 that have no magnetic order, and made weak magnets' moments several times too large. Its competing phases and elements may have used any of our builds. Put on one zero, their energies agreed within 0.13 meV per atom in nine of ten, but about one magnetic run in fifty ended in another state."}, "notes": ["The moments are spins alone, and a site's is that within a sphere whose radius is about 0.4 of its atom's shortest bond.", "The values with spin–orbit coupling rest on a further run, with no atom moved and the spins started along c. All the others leave it out."], "caution": "Some of these results are doubtful; see the notes after them.", "values": {"magnetic_order": "antiferromagnetic", "kind_of_order_is_decided_in_this_method": true, "net_moment_μB_per_formula_unit": 0.0, "site_moments_μB": {"Ti": [0.57, -0.57]}, "with_spin_orbit": {"sizes_of_spin_moments_μB": {"Ti": 0.57}}, "without_it_on_the_same_k_points": {"sizes_of_spin_moments_μB": {"Ti": 0.57}}, "list_of_orders": [{"order": "the ground state's order (spins opposed in all of the Ti–Ti pairs at 3.24 Å, none at 4.95 Å and all at 7.82 Å)", "energy_meV_per_magnetic_atom": -4.1}, {"order": "spins opposed in all of the Ti–Ti pairs at 3.24 Å, none at 4.95 Å and none at 7.82 Å", "energy_meV_per_magnetic_atom": -3.7}, {"order": "no moments", "energy_meV_per_magnetic_atom": 0}]}, "structure": {"cell": {"a": 15.337, "b": 3.268, "c": 11.095, "beta": 114.76}, "sites": [["Hf", "2a", 0, 0, 0], ["Hf", "4i", 0.1735, 0, 0.5179], ["Hf", "4i", 0.2201, 0, 0.2253], ["Ti", "4i", 0.1087, 0, 0.7372], ["In", "2d", 0, 0.5, 0.5], ["In", "4i", 0.3403, 0, 0.0294], ["In", "4i", 0.4387, 0, 0.7397]], "relaxed_in": "r²SCAN", "starting_structure": "a calculated one from the Alexandria database"}, "ground_state": {"method": "r²SCAN", "program": "dft", "energy_above_hull_meV_per_atom": 51}, "notes_on_the_results": {"notes": ["By their coarse meshes of k-points, the list's energies can be several meV off.", "Spins are opposed in all of the Ti–Ti pairs at 3.27 Å. The spins form (111) layers 0.9 to 2.0 Å apart, two up and two down. Only some starts reach its moments, and DFT often gives such a metal moments that the real one lacks, so this one's may not be real.", "This is the lowest state found from 16 collinear starts. The list's distances and energies, per Ti, are from rougher runs with fewer k-points, on the structure relaxed from parallel spins. With the two compared states relaxed and with the full k-points, this state lies 5.2 meV per Ti below the state without moments."]}}